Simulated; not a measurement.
{"material": "Sr in Au", "family": "solutes and stacking faults in silver and gold", "design": {"metal": "Au", "solute": "Sr"}, "subject": "A solute's effect on the intrinsic stacking fault of an fcc metal", "method": "The DFT code: r²SCAN with PAW at 420 eV and Gaussian smearing of 0.2 eV, extrapolated to none. Periodic stacks of six close-packed layers of four atoms, with and without an intrinsic fault, have their atoms relaxed in a fixed cell, on a mesh of 15×15×5 k-points, or 17×17×6 in Cu. A solute's volume comes from the stress in a cube of 108 atoms, which the learned potential PET-OMat relaxes first. It has 6×6×6 k-points, or 3×3×3 where a solute off centre leaves too little symmetry, which moved three solutes' volumes by 0.3 to 0.8 Å³. Solutes from Ti to Co, Nb to Ru and Ta to Os are given a starting spin. If PET-OMat finds that a rattle lowers any stack with the solute, all four start from its rattled minima. Those stacks, and the ones with spin in Ag or Au, have 11×11×4 k-points, or 13×13×5 in Cu.", "check_against_measurements": {"summary": "Six pure metals' faults were compared with the medians of electron microscopy's values (among them Cockayne 1971, Stobbs 1971, Jenkins 1972, Carter 1977, Mills 1989 and Balk 2001), and the ratio between two of them was about 30% off. Five solutes' slopes were 1.6 mJ/m² off for each at.%, against 2.7 for predicting no change: Sn in Ag (Ruff 1967), and in Cu, where ours were all steeper, Al (Carter 1977 and others), Mn (Phil. Mag. A 56, 161, 1987), Zn (Howie 1961) and Ge (J. Phys. Soc. Japan 18 Suppl. II, 118, 1963), the last two being single alloys of 8 to 10 at.% that we set against other studies' pure Cu. A sixth, Mg in Al (Kritzinger 1967), whose measured change is within its own error, was missed by 36. Those slopes took the pure metal as the zero. After tests in thicker stacks the third layer replaced it, and the same five are then 0.95 mJ/m² off, which is no fresh test. Differences between solutes were tested only within Cu, while nothing checks a solute in Au or the added volume.", "properties": {"slope of the stacking-fault energy": {"bar": "missed, with an error of 1.6 mJ/m² on five solutes in Cu and Ag, which is just at the bar and beats the 2.7 of predicting no change, though counting an imprecise measurement in Al would make both about 15, and the slope's zero has since been changed", "least_change_taken_as_resolved": "2.4 mJ/m² per at.%"}}}, "limits": "All is at 0 K. The solute takes the place of a metal atom and lies at random, so it doesn't gather at the fault, and whether it would dissolve or precipitate isn't tested. Each solute has six images of itself two bond lengths away in its layer, with their spins parallel. The third layer is the slope's zero, which leaves out whatever the solute does from afar, as by swelling the lattice. For six solutes in Cu, five of them picked since their third layer lay far from the pure metal's value, stacks of twelve layers gave slopes within 1.0 mJ/m² of these with their own farthest layer as the zero, and within 2.6 with the pure metal as the zero. All four slopes that were checked in Cu were 0.4 to 1.2 mJ/m² too negative, so the sign of a slope smaller than that is unsure. A solute with spin starts from one state in each cell, and no lower one is sought. In the DFT code, another start lowered the unrelaxed stack with the solute beside the fault by 0.04 to 0.06 eV for Ti in Ag, by 0.02 for V in Au, and by under 0.01 for six other pairs. There 0.01 eV is 0.4 mJ/m² in the slope, so the sign of Ti's in Ag is unsure.", "values": [{"property": "volume that one dissolved atom adds", "value": 14.754, "unit": "Å³"}, {"property": "stacking-fault energy of the pure metal", "value": 32.428, "unit": "mJ/m²"}, {"property": "slope of the stacking-fault energy", "value": -3.983, "unit": "mJ/m² per at.%"}], "report": "Au is fcc here, with a = 4.124 Å and a bulk modulus of 153 GPa.\nIn the grain, Sr (in place of one Au, 12 neighbours at 3.03 Å and the next at 4.08) changes the volume by +14.75 Å³, or +84% of one Au atom's. The learned potential PET-OMat relaxed that cell, and r²SCAN's forces on it were too small to ask for a further step.\nAt 0 K, the intrinsic stacking fault of pure Au costs 32.4 mJ/m². With Sr as a quarter of the first, second or third layer from the fault, it costs 5.2, 27.5 or 41.3. In so thin a stack the solute's images can shift all three alike, so the third is taken as the zero. A random solution has the first two's differences from it on both sides of the fault, so each at.% changes the fault's energy by -3.98 mJ/m².", "cells": [{"cell": "clean grain", "dft_version": "0.2.0", "k_mesh": [6, 6, 6], "energy_eV": -1421658.4147126144, "stress_GPa": [[-0.0061, 0.0, 0.0], [0.0, -0.0061, 0.0], [0.0, 0.0, -0.0061]], "total_site_moment_bohr_magnetons": 0.0, "start_made_by": "the ideal lattice", "start_angstrom": {"symbols": ["Au", "Au", "Au", "Au", "Au", "Au", "Au", "Au", "Au", "Au", "Au", "Au", "Au", "Au", "Au", "Au", "Au", "Au", "Au", "Au", "Au", "Au", "Au", "Au", "Au", "Au", "Au", "Au", "Au", "Au", "Au", "Au", "Au", "Au", "Au", "Au", "Au", "Au", "Au", "Au", "Au", "Au", "Au", "Au", "Au", "Au", "Au", "Au", "Au", "Au", "Au", "Au", "Au", "Au", "Au", "Au", "Au", "Au", "Au", "Au", "Au", "Au", "Au", "Au", "Au", "Au", "Au", "Au", "Au", "Au", "Au", "Au", "Au", "Au", "Au", "Au", "Au", "Au", "Au", "Au", "Au", "Au", "Au", "Au", "Au", "Au", "Au", "Au", "Au", "Au", "Au", "Au", "Au", "Au", "Au", "Au", "Au", "Au", "Au", "Au", "Au", "Au", "Au", "Au", "Au", "Au", "Au", "Au"], "cell": [[12.3729, 0.0, 0.0], [0.0, 12.3729, 0.0], [0.0, 0.0, 12.3729]], "positions": [[0.0, 0.0, 0.0], [0.0, 2.06215, 2.06215], [2.06215, 0.0, 2.06215], [2.06215, 2.06215, 0.0], [0.0, 0.0, 4.1243], [0.0, 2.06215, 6.18645], [2.06215, 0.0, 6.18645], [2.06215, 2.06215, 4.1243], [0.0, 0.0, 8.2486], [0.0, 2.06215, 10.31075], [2.06215, 0.0, 10.31075], [2.06215, 2.06215, 8.2486], [0.0, 4.1243, 0.0], [0.0, 6.18645, 2.06215], [2.06215, 4.1243, 2.06215], [2.06215, 6.18645, 0.0], [0.0, 4.1243, 4.1243], [0.0, 6.18645, 6.18645], [2.06215, 4.1243, 6.18645], [2.06215, 6.18645, 4.1243], [0.0, 4.1243, 8.2486], [0.0, 6.18645, 10.31075], [2.06215, 4.1243, 10.31075], [2.06215, 6.18645, 8.2486], [0.0, 8.2486, 0.0], [0.0, 10.31075, 2.06215], [2.06215, 8.2486, 2.06215], [2.06215, 10.31075, 0.0], [0.0, 8.2486, 4.1243], [0.0, 10.31075, 6.18645], [2.06215, 8.2486, 6.18645], [2.06215, 10.31075, 4.1243], [0.0, 8.2486, 8.2486], [0.0, 10.31075, 10.31075], [2.06215, 8.2486, 10.31075], [2.06215, 10.31075, 8.2486], [4.1243, 0.0, 0.0], [4.1243, 2.06215, 2.06215], [6.18645, 0.0, 2.06215], [6.18645, 2.06215, 0.0], [4.1243, 0.0, 4.1243], [4.1243, 2.06215, 6.18645], [6.18645, 0.0, 6.18645], [6.18645, 2.06215, 4.1243], [4.1243, 0.0, 8.2486], [4.1243, 2.06215, 10.31075], [6.18645, 0.0, 10.31075], [6.18645, 2.06215, 8.2486], [4.1243, 4.1243, 0.0], [4.1243, 6.18645, 2.06215], [6.18645, 4.1243, 2.06215], [6.18645, 6.18645, 0.0], [4.1243, 4.1243, 4.1243], [4.1243, 6.18645, 6.18645], [6.18645, 4.1243, 6.18645], [6.18645, 6.18645, 4.1243], [4.1243, 4.1243, 8.2486], [4.1243, 6.18645, 10.31075], [6.18645, 4.1243, 10.31075], [6.18645, 6.18645, 8.2486], [4.1243, 8.2486, 0.0], [4.1243, 10.31075, 2.06215], [6.18645, 8.2486, 2.06215], [6.18645, 10.31075, 0.0], [4.1243, 8.2486, 4.1243], [4.1243, 10.31075, 6.18645], [6.18645, 8.2486, 6.18645], [6.18645, 10.31075, 4.1243], [4.1243, 8.2486, 8.2486], [4.1243, 10.31075, 10.31075], [6.18645, 8.2486, 10.31075], [6.18645, 10.31075, 8.2486], [8.2486, 0.0, 0.0], [8.2486, 2.06215, 2.06215], [10.31075, 0.0, 2.06215], [10.31075, 2.06215, 0.0], [8.2486, 0.0, 4.1243], [8.2486, 2.06215, 6.18645], [10.31075, 0.0, 6.18645], [10.31075, 2.06215, 4.1243], [8.2486, 0.0, 8.2486], [8.2486, 2.06215, 10.31075], [10.31075, 0.0, 10.31075], [10.31075, 2.06215, 8.2486], [8.2486, 4.1243, 0.0], [8.2486, 6.18645, 2.06215], [10.31075, 4.1243, 2.06215], [10.31075, 6.18645, 0.0], [8.2486, 4.1243, 4.1243], [8.2486, 6.18645, 6.18645], [10.31075, 4.1243, 6.18645], [10.31075, 6.18645, 4.1243], [8.2486, 4.1243, 8.2486], [8.2486, 6.18645, 10.31075], [10.31075, 4.1243, 10.31075], [10.31075, 6.18645, 8.2486], [8.2486, 8.2486, 0.0], [8.2486, 10.31075, 2.06215], [10.31075, 8.2486, 2.06215], [10.31075, 10.31075, 0.0], [8.2486, 8.2486, 4.1243], [8.2486, 10.31075, 6.18645], [10.31075, 8.2486, 6.18645], [10.31075, 10.31075, 4.1243], [8.2486, 8.2486, 8.2486], [8.2486, 10.31075, 10.31075], [10.31075, 8.2486, 10.31075], [10.31075, 10.31075, 8.2486]]}, "relaxed_by_dft_angstrom": {"symbols": ["Au", "Au", "Au", "Au", "Au", "Au", "Au", "Au", "Au", "Au", "Au", "Au", "Au", "Au", "Au", "Au", "Au", "Au", "Au", "Au", "Au", "Au", "Au", "Au", "Au", "Au", "Au", "Au", "Au", "Au", "Au", "Au", "Au", "Au", "Au", "Au", "Au", "Au", "Au", "Au", "Au", "Au", "Au", "Au", "Au", "Au", "Au", "Au", "Au", "Au", "Au", "Au", "Au", "Au", "Au", "Au", "Au", "Au", "Au", "Au", "Au", "Au", "Au", "Au", "Au", "Au", "Au", "Au", "Au", "Au", "Au", "Au", "Au", "Au", "Au", "Au", "Au", "Au", "Au", "Au", "Au", "Au", "Au", "Au", "Au", "Au", "Au", "Au", "Au", "Au", "Au", "Au", "Au", "Au", "Au", "Au", "Au", "Au", "Au", "Au", "Au", "Au", "Au", "Au", "Au", "Au", "Au", "Au"], "cell": [[12.3729, 0.0, 0.0], [0.0, 12.3729, 0.0], [0.0, 0.0, 12.3729]], "positions": [[0.0, 0.0, 0.0], [0.0, 2.06215, 2.06215], [2.06215, 0.0, 2.06215], [2.06215, 2.06215, 0.0], [0.0, 0.0, 4.1243], [0.0, 2.06215, 6.18645], [2.06215, 0.0, 6.18645], [2.06215, 2.06215, 4.1243], [0.0, 0.0, 8.2486], [0.0, 2.06215, 10.31075], [2.06215, 0.0, 10.31075], [2.06215, 2.06215, 8.2486], [0.0, 4.1243, 0.0], [0.0, 6.18645, 2.06215], [2.06215, 4.1243, 2.06215], [2.06215, 6.18645, 0.0], [0.0, 4.1243, 4.1243], [0.0, 6.18645, 6.18645], [2.06215, 4.1243, 6.18645], [2.06215, 6.18645, 4.1243], [0.0, 4.1243, 8.2486], [0.0, 6.18645, 10.31075], [2.06215, 4.1243, 10.31075], [2.06215, 6.18645, 8.2486], [0.0, 8.2486, 0.0], [0.0, 10.31075, 2.06215], [2.06215, 8.2486, 2.06215], [2.06215, 10.31075, 0.0], [0.0, 8.2486, 4.1243], [0.0, 10.31075, 6.18645], [2.06215, 8.2486, 6.18645], [2.06215, 10.31075, 4.1243], [0.0, 8.2486, 8.2486], [0.0, 10.31075, 10.31075], [2.06215, 8.2486, 10.31075], [2.06215, 10.31075, 8.2486], [4.1243, 0.0, 0.0], [4.1243, 2.06215, 2.06215], [6.18645, 0.0, 2.06215], [6.18645, 2.06215, 0.0], [4.1243, 0.0, 4.1243], [4.1243, 2.06215, 6.18645], [6.18645, 0.0, 6.18645], [6.18645, 2.06215, 4.1243], [4.1243, 0.0, 8.2486], [4.1243, 2.06215, 10.31075], [6.18645, 0.0, 10.31075], [6.18645, 2.06215, 8.2486], [4.1243, 4.1243, 0.0], [4.1243, 6.18645, 2.06215], [6.18645, 4.1243, 2.06215], [6.18645, 6.18645, 0.0], [4.1243, 4.1243, 4.1243], [4.1243, 6.18645, 6.18645], [6.18645, 4.1243, 6.18645], [6.18645, 6.18645, 4.1243], [4.1243, 4.1243, 8.2486], [4.1243, 6.18645, 10.31075], [6.18645, 4.1243, 10.31075], [6.18645, 6.18645, 8.2486], [4.1243, 8.2486, 0.0], [4.1243, 10.31075, 2.06215], [6.18645, 8.2486, 2.06215], [6.18645, 10.31075, 0.0], [4.1243, 8.2486, 4.1243], [4.1243, 10.31075, 6.18645], [6.18645, 8.2486, 6.18645], [6.18645, 10.31075, 4.1243], [4.1243, 8.2486, 8.2486], [4.1243, 10.31075, 10.31075], [6.18645, 8.2486, 10.31075], [6.18645, 10.31075, 8.2486], [8.2486, 0.0, 0.0], [8.2486, 2.06215, 2.06215], [10.31075, 0.0, 2.06215], [10.31075, 2.06215, 0.0], [8.2486, 0.0, 4.1243], [8.2486, 2.06215, 6.18645], [10.31075, 0.0, 6.18645], [10.31075, 2.06215, 4.1243], [8.2486, 0.0, 8.2486], [8.2486, 2.06215, 10.31075], [10.31075, 0.0, 10.31075], [10.31075, 2.06215, 8.2486], [8.2486, 4.1243, 0.0], [8.2486, 6.18645, 2.06215], [10.31075, 4.1243, 2.06215], [10.31075, 6.18645, 0.0], [8.2486, 4.1243, 4.1243], [8.2486, 6.18645, 6.18645], [10.31075, 4.1243, 6.18645], [10.31075, 6.18645, 4.1243], [8.2486, 4.1243, 8.2486], [8.2486, 6.18645, 10.31075], [10.31075, 4.1243, 10.31075], [10.31075, 6.18645, 8.2486], [8.2486, 8.2486, 0.0], [8.2486, 10.31075, 2.06215], [10.31075, 8.2486, 2.06215], [10.31075, 10.31075, 0.0], [8.2486, 8.2486, 4.1243], [8.2486, 10.31075, 6.18645], [10.31075, 8.2486, 6.18645], [10.31075, 10.31075, 4.1243], [8.2486, 8.2486, 8.2486], [8.2486, 10.31075, 10.31075], [10.31075, 8.2486, 10.31075], [10.31075, 10.31075, 8.2486]]}}, {"cell": "grain with one Sr", "site": "in place of one Au, 12 neighbours at 3.03 Å and the next at 4.08", "energy_from_the_grain_eV": 0.0, "k_mesh": [6, 6, 6], "energy_eV": -1412051.2669215067, "stress_GPa": [[-1.1963, -0.0, -0.0], [-0.0, -1.1963, 0.0], [-0.0, 0.0, -1.1963]], "total_site_moment_bohr_magnetons": 0.0, "start_made_by": "relaxation in the learned potential PET-OMat", "start_angstrom": {"symbols": ["Sr", "Au", "Au", "Au", "Au", "Au", "Au", "Au", "Au", "Au", "Au", "Au", "Au", "Au", "Au", "Au", "Au", "Au", "Au", "Au", "Au", "Au", "Au", "Au", "Au", "Au", "Au", "Au", "Au", "Au", "Au", "Au", "Au", "Au", "Au", "Au", "Au", "Au", "Au", "Au", "Au", "Au", "Au", "Au", "Au", "Au", "Au", "Au", "Au", "Au", "Au", "Au", "Au", "Au", "Au", "Au", "Au", "Au", "Au", "Au", "Au", "Au", "Au", "Au", "Au", "Au", "Au", "Au", "Au", "Au", "Au", "Au", "Au", "Au", "Au", "Au", "Au", "Au", "Au", "Au", "Au", "Au", "Au", "Au", "Au", "Au", "Au", "Au", "Au", "Au", "Au", "Au", "Au", "Au", "Au", "Au", "Au", "Au", "Au", "Au", "Au", "Au", "Au", "Au", "Au", "Au", "Au", "Au"], "cell": [[12.3729, 0.0, 0.0], [0.0, 12.3729, 0.0], [0.0, 0.0, 12.3729]], "positions": [[0.001142, 0.002503, 0.005775], [0.001142, 2.145437, 2.148709], [2.144075, 0.002503, 2.148709], [2.144075, 2.145437, 0.005775], [0.001142, 0.002503, 4.081819], [0.001142, 2.048333, 6.192225], [2.046971, 0.002503, 6.192225], [2.07623, 2.077592, 4.152356], [0.001142, 0.002503, 8.302632], [0.001142, 2.145437, 10.235742], [2.144075, 0.002503, 10.235742], [2.07623, 2.077592, 8.232095], [0.001142, 4.078547, 0.005775], [0.001142, 6.188953, 2.051605], [2.07623, 4.149084, 2.080864], [2.046971, 6.188953, 0.005775], [0.001142, 4.171798, 4.17507], [0.001142, 6.188953, 6.192225], [2.072374, 4.129514, 6.192225], [2.072374, 6.188953, 4.132786], [0.001142, 4.171798, 8.20938], [0.001142, 6.188953, 10.332846], [2.07623, 4.149084, 10.303587], [2.072374, 6.188953, 8.251664], [0.001142, 8.29936, 0.005775], [0.001142, 10.23247, 2.148709], [2.07623, 8.228823, 2.080864], [2.144075, 10.23247, 0.005775], [0.001142, 8.206108, 4.17507], [0.001142, 10.329573, 6.192225], [2.072374, 8.248392, 6.192225], [2.07623, 10.300315, 4.152356], [0.001142, 8.206108, 8.20938], [0.001142, 10.23247, 10.235742], [2.07623, 8.228823, 10.303587], [2.07623, 10.300315, 8.232095], [4.077185, 0.002503, 0.005775], [4.147722, 2.077592, 2.080864], [6.187592, 0.002503, 2.051605], [6.187592, 2.048333, 0.005775], [4.170436, 0.002503, 4.17507], [4.128152, 2.073736, 6.192225], [6.187592, 0.002503, 6.192225], [6.187592, 2.073736, 4.132786], [4.170436, 0.002503, 8.20938], [4.147722, 2.077592, 10.303587], [6.187592, 0.002503, 10.332846], [6.187592, 2.073736, 8.251664], [4.170436, 4.171798, 0.005775], [4.128152, 6.188953, 2.077008], [6.187592, 4.129514, 2.077008], [6.187592, 6.188953, 0.005775], [4.130688, 4.132049, 4.135321], [4.129369, 6.188953, 6.192225], [6.187592, 4.13073, 6.192225], [6.187592, 6.188953, 4.134003], [4.130688, 4.132049, 8.249129], [4.128152, 6.188953, 10.307443], [6.187592, 4.129514, 10.307443], [6.187592, 6.188953, 8.250448], [4.170436, 8.206108, 0.005775], [4.147722, 10.300315, 2.080864], [6.187592, 8.248392, 2.077008], [6.187592, 10.329573, 0.005775], [4.130688, 8.245857, 4.135321], [4.128152, 10.304171, 6.192225], [6.187592, 8.247176, 6.192225], [6.187592, 10.304171, 4.132786], [4.130688, 8.245857, 8.249129], [4.147722, 10.300315, 10.303587], [6.187592, 8.248392, 10.307443], [6.187592, 10.304171, 8.251664], [8.297998, 0.002503, 0.005775], [8.227461, 2.077592, 2.080864], [10.231108, 0.002503, 2.148709], [10.231108, 2.145437, 0.005775], [8.204747, 0.002503, 4.17507], [8.247031, 2.073736, 6.192225], [10.328212, 0.002503, 6.192225], [10.298953, 2.077592, 4.152356], [8.204747, 0.002503, 8.20938], [8.227461, 2.077592, 10.303587], [10.231108, 0.002503, 10.235742], [10.298953, 2.077592, 8.232095], [8.204747, 4.171798, 0.005775], [8.247031, 6.188953, 2.077008], [10.298953, 4.149084, 2.080864], [10.328212, 6.188953, 0.005775], [8.244495, 4.132049, 4.135321], [8.245814, 6.188953, 6.192225], [10.302809, 4.129514, 6.192225], [10.302809, 6.188953, 4.132786], [8.244495, 4.132049, 8.249129], [8.247031, 6.188953, 10.307443], [10.298953, 4.149084, 10.303587], [10.302809, 6.188953, 8.251664], [8.204747, 8.206108, 0.005775], [8.227461, 10.300315, 2.080864], [10.298953, 8.228823, 2.080864], [10.231108, 10.23247, 0.005775], [8.244495, 8.245857, 4.135321], [8.247031, 10.304171, 6.192225], [10.302809, 8.248392, 6.192225], [10.298953, 10.300315, 4.152356], [8.244495, 8.245857, 8.249129], [8.227461, 10.300315, 10.303587], [10.298953, 8.228823, 10.303587], [10.298953, 10.300315, 8.232095]]}, "relaxed_by_dft_angstrom": {"symbols": ["Sr", "Au", "Au", "Au", "Au", "Au", "Au", "Au", "Au", "Au", "Au", "Au", "Au", "Au", "Au", "Au", "Au", "Au", "Au", "Au", "Au", "Au", "Au", "Au", "Au", "Au", "Au", "Au", "Au", "Au", "Au", "Au", "Au", "Au", "Au", "Au", "Au", "Au", "Au", "Au", "Au", "Au", "Au", "Au", "Au", "Au", "Au", "Au", "Au", "Au", "Au", "Au", "Au", "Au", "Au", "Au", "Au", "Au", "Au", "Au", "Au", "Au", "Au", "Au", "Au", "Au", "Au", "Au", "Au", "Au", "Au", "Au", "Au", "Au", "Au", "Au", "Au", "Au", "Au", "Au", "Au", "Au", "Au", "Au", "Au", "Au", "Au", "Au", "Au", "Au", "Au", "Au", "Au", "Au", "Au", "Au", "Au", "Au", "Au", "Au", "Au", "Au", "Au", "Au", "Au", "Au", "Au", "Au"], "cell": [[12.3729, 0.0, 0.0], [0.0, 12.3729, 0.0], [0.0, 0.0, 12.3729]], "positions": [[0.001142, 0.002503, 0.005775], [0.001142, 2.145437, 2.148709], [2.144075, 0.002503, 2.148709], [2.144075, 2.145437, 0.005775], [0.001142, 0.002503, 4.081819], [0.001142, 2.048333, 6.192225], [2.046971, 0.002503, 6.192225], [2.07623, 2.077592, 4.152356], [0.001142, 0.002503, 8.302632], [0.001142, 2.145437, 10.235742], [2.144075, 0.002503, 10.235742], [2.07623, 2.077592, 8.232095], [0.001142, 4.078547, 0.005775], [0.001142, 6.188953, 2.051605], [2.07623, 4.149084, 2.080864], [2.046971, 6.188953, 0.005775], [0.001142, 4.171798, 4.17507], [0.001142, 6.188953, 6.192225], [2.072374, 4.129514, 6.192225], [2.072374, 6.188953, 4.132786], [0.001142, 4.171798, 8.20938], [0.001142, 6.188953, 10.332846], [2.07623, 4.149084, 10.303587], [2.072374, 6.188953, 8.251664], [0.001142, 8.29936, 0.005775], [0.001142, 10.23247, 2.148709], [2.07623, 8.228823, 2.080864], [2.144075, 10.23247, 0.005775], [0.001142, 8.206108, 4.17507], [0.001142, 10.329574, 6.192225], [2.072374, 8.248392, 6.192225], [2.07623, 10.300315, 4.152356], [0.001142, 8.206108, 8.20938], [0.001142, 10.23247, 10.235742], [2.07623, 8.228823, 10.303587], [2.07623, 10.300315, 8.232095], [4.077185, 0.002503, 0.005775], [4.147722, 2.077592, 2.080864], [6.187592, 0.002503, 2.051605], [6.187592, 2.048333, 0.005775], [4.170436, 0.002503, 4.17507], [4.128152, 2.073736, 6.192225], [6.187592, 0.002503, 6.192225], [6.187592, 2.073736, 4.132786], [4.170436, 0.002503, 8.20938], [4.147722, 2.077592, 10.303587], [6.187592, 0.002503, 10.332846], [6.187592, 2.073736, 8.251664], [4.170436, 4.171798, 0.005775], [4.128152, 6.188953, 2.077008], [6.187592, 4.129514, 2.077008], [6.187592, 6.188953, 0.005775], [4.130688, 4.132049, 4.135321], [4.129369, 6.188953, 6.192225], [6.187592, 4.130731, 6.192225], [6.187592, 6.188953, 4.134003], [4.130688, 4.132049, 8.249129], [4.128152, 6.188953, 10.307443], [6.187592, 4.129514, 10.307443], [6.187592, 6.188953, 8.250448], [4.170436, 8.206108, 0.005775], [4.147722, 10.300315, 2.080864], [6.187592, 8.248392, 2.077008], [6.187592, 10.329574, 0.005775], [4.130688, 8.245857, 4.135321], [4.128152, 10.304171, 6.192225], [6.187592, 8.247176, 6.192225], [6.187592, 10.304171, 4.132786], [4.130688, 8.245857, 8.249129], [4.147722, 10.300315, 10.303587], [6.187592, 8.248392, 10.307443], [6.187592, 10.304171, 8.251664], [8.297998, 0.002503, 0.005775], [8.227461, 2.077592, 2.080864], [10.231108, 0.002503, 2.148709], [10.231108, 2.145437, 0.005775], [8.204747, 0.002503, 4.17507], [8.247031, 2.073736, 6.192225], [10.328212, 0.002503, 6.192225], [10.298953, 2.077592, 4.152356], [8.204747, 0.002503, 8.20938], [8.227461, 2.077592, 10.303587], [10.231108, 0.002503, 10.235742], [10.298953, 2.077592, 8.232095], [8.204747, 4.171798, 0.005775], [8.247031, 6.188953, 2.077008], [10.298953, 4.149084, 2.080864], [10.328212, 6.188953, 0.005775], [8.244495, 4.132049, 4.135321], [8.245814, 6.188953, 6.192225], [10.302809, 4.129514, 6.192225], [10.302809, 6.188953, 4.132786], [8.244495, 4.132049, 8.249129], [8.247031, 6.188953, 10.307443], [10.298953, 4.149084, 10.303587], [10.302809, 6.188953, 8.251664], [8.204747, 8.206108, 0.005775], [8.227461, 10.300315, 2.080864], [10.298953, 8.228823, 2.080864], [10.231108, 10.23247, 0.005775], [8.244495, 8.245857, 4.135321], [8.247031, 10.304171, 6.192225], [10.302809, 8.248392, 6.192225], [10.298953, 10.300315, 4.152356], [8.244495, 8.245857, 8.249129], [8.227461, 10.300315, 10.303587], [10.298953, 8.228823, 10.303587], [10.298953, 10.300315, 8.232095]]}}, {"cell": "close-packed stack, pure, with no fault", "dft_version": "0.2.0", "k_mesh": [15, 15, 5], "energy_eV": -315924.10330173257, "stress_GPa": [[-0.015, 0.0, -0.0], [0.0, -0.015, -0.0], [-0.0, -0.0, -0.097]], "total_site_moment_bohr_magnetons": 0.0, "start_made_by": "the ideal lattice", "start_angstrom": {"symbols": ["Au", "Au", "Au", "Au", "Au", "Au", "Au", "Au", "Au", "Au", "Au", "Au", "Au", "Au", "Au", "Au", "Au", "Au", "Au", "Au", "Au", "Au", "Au", "Au"], "cell": [[5.832217, -0.0, -0.0], [2.916108, 5.050848, -0.0], [0.0, -0.0, 14.285955]], "positions": [[0.0, 0.0, 0.0], [1.458054, 2.525424, -0.0], [2.916108, -0.0, -0.0], [4.374163, 2.525424, -0.0], [1.458054, 0.841808, 2.380993], [2.916108, 3.367232, 2.380993], [4.374163, 0.841808, 2.380993], [5.832217, 3.367232, 2.380993], [2.916108, 1.683616, 4.761985], [4.374163, 4.20904, 4.761985], [5.832217, 1.683616, 4.761985], [7.290271, 4.20904, 4.761985], [4.374163, 2.525424, 7.142978], [2.916108, -0.0, 7.142978], [1.458054, 2.525424, 7.142978], [-0.0, -0.0, 7.142978], [5.832217, 3.367232, 9.52397], [4.374163, 0.841808, 9.52397], [2.916108, 3.367232, 9.52397], [1.458054, 0.841808, 9.52397], [7.290271, 4.20904, 11.904963], [5.832217, 1.683616, 11.904963], [4.374163, 4.20904, 11.904963], [2.916108, 1.683616, 11.904963]]}, "relaxed_by_dft_angstrom": {"symbols": ["Au", "Au", "Au", "Au", "Au", "Au", "Au", "Au", "Au", "Au", "Au", "Au", "Au", "Au", "Au", "Au", "Au", "Au", "Au", "Au", "Au", "Au", "Au", "Au"], "cell": [[5.832217, 0.0, 0.0], [2.916108, 5.050848, 0.0], [0.0, 0.0, 14.285955]], "positions": [[0.0, 0.0, 0.0], [1.458054, 2.525424, 0.0], [2.916109, 0.0, 0.0], [4.374163, 2.525424, 0.0], [1.458054, 0.841808, 2.380993], [2.916108, 3.367232, 2.380993], [4.374163, 0.841808, 2.380993], [5.832217, 3.367232, 2.380993], [2.916108, 1.683616, 4.761985], [4.374162, 4.20904, 4.761985], [5.832217, 1.683616, 4.761985], [7.290271, 4.20904, 4.761985], [4.374163, 2.525424, 7.142978], [2.916109, 0.0, 7.142978], [1.458054, 2.525424, 7.142978], [0.0, 0.0, 7.142978], [5.832217, 3.367232, 9.52397], [4.374163, 0.841808, 9.52397], [2.916108, 3.367232, 9.52397], [1.458054, 0.841808, 9.52397], [7.290271, 4.20904, 11.904963], [5.832217, 1.683616, 11.904963], [4.374162, 4.20904, 11.904963], [2.916108, 1.683616, 11.904963]]}}, {"cell": "close-packed stack, pure, with a fault", "dft_version": "0.2.0", "k_mesh": [15, 15, 5], "energy_eV": -315924.04367956345, "stress_GPa": [[0.1428, 0.0055, 0.0061], [0.0055, 0.1492, -0.0035], [0.0061, -0.0035, -0.6227]], "total_site_moment_bohr_magnetons": 0.0, "start_made_by": "the ideal lattice", "start_angstrom": {"symbols": ["Au", "Au", "Au", "Au", "Au", "Au", "Au", "Au", "Au", "Au", "Au", "Au", "Au", "Au", "Au", "Au", "Au", "Au", "Au", "Au", "Au", "Au", "Au", "Au"], "cell": [[5.832217, -0.0, -0.0], [2.916108, 5.050848, -0.0], [-1.458054, 0.841808, 14.285955]], "positions": [[0.0, 0.0, 0.0], [1.458054, 2.525424, -0.0], [2.916108, -0.0, -0.0], [4.374163, 2.525424, -0.0], [1.458054, 0.841808, 2.380993], [2.916108, 3.367232, 2.380993], [4.374163, 0.841808, 2.380993], [5.832217, 3.367232, 2.380993], [2.916108, 1.683616, 4.761985], [4.374163, 4.20904, 4.761985], [5.832217, 1.683616, 4.761985], [7.290271, 4.20904, 4.761985], [4.374163, 2.525424, 7.142978], [5.832217, 5.050848, 7.142978], [1.458054, 2.525424, 7.142978], [2.916108, 5.050848, 7.142978], [5.832217, 3.367232, 9.52397], [4.374163, 0.841808, 9.52397], [2.916108, 3.367232, 9.52397], [1.458054, 0.841808, 9.52397], [1.458054, 4.20904, 11.904963], [0.0, 1.683616, 11.904963], [4.374163, 4.20904, 11.904963], [2.916108, 1.683616, 11.904963]]}, "relaxed_by_dft_angstrom": {"symbols": ["Au", "Au", "Au", "Au", "Au", "Au", "Au", "Au", "Au", "Au", "Au", "Au", "Au", "Au", "Au", "Au", "Au", "Au", "Au", "Au", "Au", "Au", "Au", "Au"], "cell": [[5.832217, 0.0, 0.0], [2.916108, 5.050848, 0.0], [-1.458054, 0.841808, 14.285955]], "positions": [[-7.6e-05, 4.4e-05, 0.008715], [1.457978, 2.525468, 0.008715], [2.916033, 4.4e-05, 0.008715], [4.374087, 2.525468, 0.008715], [1.45807, 0.841799, 2.394103], [2.916124, 3.367223, 2.394103], [4.374178, 0.841799, 2.394103], [5.832232, 3.367223, 2.394103], [2.916099, 1.683621, 4.766628], [4.374153, 4.209045, 4.766628], [5.832208, 1.683621, 4.766628], [7.290262, 4.209045, 4.766628], [4.374172, 2.525419, 7.138335], [5.832226, 5.050843, 7.138335], [1.458063, 2.525419, 7.138335], [2.916117, 5.050843, 7.138335], [5.832201, 3.367241, 9.51086], [4.374147, 0.841817, 9.51086], [2.916093, 3.367241, 9.51086], [1.458039, 0.841817, 9.51086], [1.45813, 4.208996, 11.896248], [7.6e-05, 1.683572, 11.896248], [4.374238, 4.208996, 11.896248], [2.916184, 1.683572, 11.896248]]}}, {"cell": "close-packed stack, one Sr, with no fault", "k_mesh": [15, 15, 5], "energy_eV": -306316.9142879573, "stress_GPa": [[0.3255, 0.0, -0.0], [0.0, 0.3255, -0.0], [-0.0, -0.0, 0.0502]], "total_site_moment_bohr_magnetons": 0.0, "start_made_by": "the ideal lattice", "start_angstrom": {"symbols": ["Sr", "Au", "Au", "Au", "Au", "Au", "Au", "Au", "Au", "Au", "Au", "Au", "Au", "Au", "Au", "Au", "Au", "Au", "Au", "Au", "Au", "Au", "Au", "Au"], "cell": [[5.900099, 0.0, 0.0], [2.950049, 5.109636, 0.0], [0.0, 0.0, 14.452232]], "positions": [[0.0, 0.0, 0.0], [1.475025, 2.554818, 0.0], [2.950049, 0.0, 0.0], [4.425074, 2.554818, 0.0], [1.475025, 0.851606, 2.408705], [2.950049, 3.406424, 2.408705], [4.425074, 0.851606, 2.408705], [5.900099, 3.406424, 2.408705], [2.950049, 1.703212, 4.817411], [4.425074, 4.25803, 4.817411], [5.900099, 1.703212, 4.817411], [7.375124, 4.25803, 4.817411], [4.425074, 2.554818, 7.226116], [2.950049, 0.0, 7.226116], [1.475025, 2.554818, 7.226116], [0.0, 0.0, 7.226116], [5.900099, 3.406424, 9.634821], [4.425074, 0.851606, 9.634821], [2.950049, 3.406424, 9.634821], [1.475025, 0.851606, 9.634821], [7.375124, 4.25803, 12.043527], [5.900099, 1.703212, 12.043527], [4.425074, 4.25803, 12.043527], [2.950049, 1.703212, 12.043527]]}, "relaxed_by_dft_angstrom": {"symbols": ["Sr", "Au", "Au", "Au", "Au", "Au", "Au", "Au", "Au", "Au", "Au", "Au", "Au", "Au", "Au", "Au", "Au", "Au", "Au", "Au", "Au", "Au", "Au", "Au"], "cell": [[5.900099, 0.0, 0.0], [2.950049, 5.109636, 0.0], [0.0, 0.0, 14.452232]], "positions": [[0.0, -0.0, -0.0], [1.475025, 2.554818, -0.0], [2.95005, -0.0, -0.0], [4.425074, 2.554818, -0.0], [1.501594, 0.866946, 2.551807], [2.950049, 3.375745, 2.551807], [4.398505, 0.866946, 2.551807], [5.900099, 3.406424, 2.355191], [2.950049, 1.703212, 4.948755], [4.438973, 4.250006, 4.855611], [5.900099, 1.719261, 4.855611], [7.361225, 4.250006, 4.855611], [4.425074, 2.554818, 7.226116], [2.95005, 0.0, 7.226116], [1.475025, 2.554818, 7.226116], [0.0, 0.0, 7.226116], [5.900099, 3.406424, 9.503477], [4.411175, 0.85963, 9.596621], [2.950049, 3.390375, 9.596621], [1.488924, 0.85963, 9.596621], [7.348555, 4.24269, 11.900425], [5.900099, 1.733891, 11.900425], [4.451643, 4.24269, 11.900425], [2.950049, 1.703212, 12.097041]]}}, {"cell": "close-packed stack, one Sr in layer 1 from a fault", "k_mesh": [15, 15, 5], "energy_eV": -306316.9044250474, "stress_GPa": [[0.3198, 0.0417, 0.0326], [0.0417, 0.3679, -0.0188], [0.0326, -0.0188, -0.0262]], "total_site_moment_bohr_magnetons": 0.0, "start_made_by": "the ideal lattice", "start_angstrom": {"symbols": ["Sr", "Au", "Au", "Au", "Au", "Au", "Au", "Au", "Au", "Au", "Au", "Au", "Au", "Au", "Au", "Au", "Au", "Au", "Au", "Au", "Au", "Au", "Au", "Au"], "cell": [[5.900099, 0.0, 0.0], [2.950049, 5.109636, 0.0], [-1.475025, 0.851606, 14.452232]], "positions": [[0.0, 0.0, 0.0], [1.475025, 2.554818, 0.0], [2.950049, 0.0, 0.0], [4.425074, 2.554818, 0.0], [1.475025, 0.851606, 2.408705], [2.950049, 3.406424, 2.408705], [4.425074, 0.851606, 2.408705], [5.900099, 3.406424, 2.408705], [2.950049, 1.703212, 4.817411], [4.425074, 4.25803, 4.817411], [5.900099, 1.703212, 4.817411], [7.375124, 4.25803, 4.817411], [4.425074, 2.554818, 7.226116], [5.900099, 5.109636, 7.226116], [1.475025, 2.554818, 7.226116], [2.950049, 5.109636, 7.226116], [5.900099, 3.406424, 9.634821], [4.425074, 0.851606, 9.634821], [2.950049, 3.406424, 9.634821], [1.475025, 0.851606, 9.634821], [1.475025, 4.25803, 12.043527], [0.0, 1.703212, 12.043527], [4.425074, 4.25803, 12.043527], [2.950049, 1.703212, 12.043527]]}, "relaxed_by_dft_angstrom": {"symbols": ["Sr", "Au", "Au", "Au", "Au", "Au", "Au", "Au", "Au", "Au", "Au", "Au", "Au", "Au", "Au", "Au", "Au", "Au", "Au", "Au", "Au", "Au", "Au", "Au"], "cell": [[5.900099, 0.0, 0.0], [2.950049, 5.109636, 0.0], [-1.475025, 0.851606, 14.452232]], "positions": [[-0.007881, 0.00455, -0.002678], [1.500821, 2.539924, 0.00542], [2.943301, 0.032618, 0.010246], [4.393452, 2.544353, 0.010246], [1.504975, 0.862658, 2.555385], [2.955453, 3.374961, 2.555385], [4.400355, 0.865878, 2.560215], [5.905028, 3.403578, 2.349564], [2.946702, 1.705144, 4.965807], [4.441309, 4.248657, 4.857156], [5.90255, 1.724217, 4.849146], [7.358158, 4.245405, 4.849146], [4.439656, 2.556818, 7.230496], [5.905658, 5.096008, 7.230496], [1.461747, 2.562484, 7.244953], [2.944327, 5.112939, 7.193244], [5.876079, 3.420292, 9.580594], [4.425422, 0.851405, 9.579135], [2.967555, 3.421281, 9.552787], [1.470911, 0.829017, 9.552787], [1.482649, 4.224792, 11.901779], [0.032597, 1.713228, 11.901779], [4.429054, 4.255732, 12.093634], [2.921506, 1.719692, 11.895598]]}}, {"cell": "close-packed stack, one Sr in layer 2 from a fault", "k_mesh": [15, 15, 5], "energy_eV": -306316.8624805703, "stress_GPa": [[0.4059, 0.0372, 0.0245], [0.0372, 0.4488, -0.0142], [0.0245, -0.0142, -0.1912]], "total_site_moment_bohr_magnetons": 0.0, "start_made_by": "the ideal lattice", "start_angstrom": {"symbols": ["Au", "Au", "Au", "Au", "Sr", "Au", "Au", "Au", "Au", "Au", "Au", "Au", "Au", "Au", "Au", "Au", "Au", "Au", "Au", "Au", "Au", "Au", "Au", "Au"], "cell": [[5.900099, 0.0, 0.0], [2.950049, 5.109636, 0.0], [-1.475025, 0.851606, 14.452232]], "positions": [[0.0, 0.0, 0.0], [1.475025, 2.554818, 0.0], [2.950049, 0.0, 0.0], [4.425074, 2.554818, 0.0], [1.475025, 0.851606, 2.408705], [2.950049, 3.406424, 2.408705], [4.425074, 0.851606, 2.408705], [5.900099, 3.406424, 2.408705], [2.950049, 1.703212, 4.817411], [4.425074, 4.25803, 4.817411], [5.900099, 1.703212, 4.817411], [7.375124, 4.25803, 4.817411], [4.425074, 2.554818, 7.226116], [5.900099, 5.109636, 7.226116], [1.475025, 2.554818, 7.226116], [2.950049, 5.109636, 7.226116], [5.900099, 3.406424, 9.634821], [4.425074, 0.851606, 9.634821], [2.950049, 3.406424, 9.634821], [1.475025, 0.851606, 9.634821], [1.475025, 4.25803, 12.043527], [0.0, 1.703212, 12.043527], [4.425074, 4.25803, 12.043527], [2.950049, 1.703212, 12.043527]]}, "relaxed_by_dft_angstrom": {"symbols": ["Au", "Au", "Au", "Au", "Sr", "Au", "Au", "Au", "Au", "Au", "Au", "Au", "Au", "Au", "Au", "Au", "Au", "Au", "Au", "Au", "Au", "Au", "Au", "Au"], "cell": [[5.900099, 0.0, 0.0], [2.950049, 5.109636, 0.0], [-1.475025, 0.851606, 14.452232]], "positions": [[-0.038402, -0.009703, -0.123401], [1.464226, 2.592926, -0.123401], [2.973739, -0.013677, -0.134671], [4.416995, 2.559483, 0.045114], [1.48055, 0.848416, 2.411162], [2.954752, 3.403709, 2.424711], [4.42977, 0.852622, 2.417418], [5.901566, 3.40185, 2.417418], [2.982981, 1.714613, 4.960397], [4.431666, 4.223811, 4.960397], [5.874985, 1.717711, 4.957271], [7.376607, 4.257174, 4.770972], [4.428043, 2.553104, 7.36488], [5.912661, 5.102383, 7.268037], [1.474203, 2.572651, 7.248932], [2.934194, 5.101431, 7.248932], [5.913539, 3.41016, 9.638905], [4.428559, 0.838098, 9.638905], [2.936051, 3.414506, 9.615356], [1.469551, 0.854766, 9.60543], [1.498041, 4.244741, 11.990143], [-0.000617, 1.703568, 11.990929], [4.408318, 4.249099, 11.964243], [2.949405, 1.722189, 11.964243]]}}, {"cell": "close-packed stack, one Sr in layer 3 from a fault", "k_mesh": [15, 15, 5], "energy_eV": -306316.8366113805, "stress_GPa": [[0.4777, 0.0283, 0.0136], [0.0283, 0.5104, -0.0079], [0.0136, -0.0079, -0.3377]], "total_site_moment_bohr_magnetons": 0.0, "start_made_by": "the ideal lattice", "start_angstrom": {"symbols": ["Au", "Au", "Au", "Au", "Au", "Au", "Au", "Au", "Sr", "Au", "Au", "Au", "Au", "Au", "Au", "Au", "Au", "Au", "Au", "Au", "Au", "Au", "Au", "Au"], "cell": [[5.900099, 0.0, 0.0], [2.950049, 5.109636, 0.0], [-1.475025, 0.851606, 14.452232]], "positions": [[0.0, 0.0, 0.0], [1.475025, 2.554818, 0.0], [2.950049, 0.0, 0.0], [4.425074, 2.554818, 0.0], [1.475025, 0.851606, 2.408705], [2.950049, 3.406424, 2.408705], [4.425074, 0.851606, 2.408705], [5.900099, 3.406424, 2.408705], [2.950049, 1.703212, 4.817411], [4.425074, 4.25803, 4.817411], [5.900099, 1.703212, 4.817411], [7.375124, 4.25803, 4.817411], [4.425074, 2.554818, 7.226116], [5.900099, 5.109636, 7.226116], [1.475025, 2.554818, 7.226116], [2.950049, 5.109636, 7.226116], [5.900099, 3.406424, 9.634821], [4.425074, 0.851606, 9.634821], [2.950049, 3.406424, 9.634821], [1.475025, 0.851606, 9.634821], [1.475025, 4.25803, 12.043527], [0.0, 1.703212, 12.043527], [4.425074, 4.25803, 12.043527], [2.950049, 1.703212, 12.043527]]}, "relaxed_by_dft_angstrom": {"symbols": ["Au", "Au", "Au", "Au", "Au", "Au", "Au", "Au", "Sr", "Au", "Au", "Au", "Au", "Au", "Au", "Au", "Au", "Au", "Au", "Au", "Au", "Au", "Au", "Au"], "cell": [[5.900099, 0.0, 0.0], [2.950049, 5.109636, 0.0], [-1.475025, 0.851606, 14.452232]], "positions": [[-0.009293, 0.005366, -0.135075], [1.465532, 2.560298, -0.028689], [2.950008, -0.012821, -0.01886], [4.436156, 2.561265, -0.01886], [1.441597, 0.836649, 2.283434], [2.946288, 3.442852, 2.283434], [4.451942, 0.836094, 2.285817], [5.900179, 3.406378, 2.471038], [2.944192, 1.706594, 4.818312], [4.421466, 4.260113, 4.818967], [5.894643, 1.704621, 4.825214], [7.371175, 4.26205, 4.825214], [4.454915, 2.568922, 7.357991], [5.902804, 5.076741, 7.357991], [1.445465, 2.571884, 7.360296], [2.951797, 5.108627, 7.17623], [5.895485, 3.409087, 9.762407], [4.440391, 0.842763, 9.660445], [2.953766, 3.424621, 9.650295], [1.461124, 0.839289, 9.650295], [1.49537, 4.244182, 12.035591], [0.022165, 1.692516, 12.035591], [4.42045, 4.2607, 12.061635], [2.943765, 1.70684, 12.00361]]}}], "run_times": ["r²SCAN equation of state in the DFT code (1 atoms): 14 s on 16 vCPUs (Intel Xeon).", "vibrations with the learned potential PET-OMat (108 atoms): 68 s on 16 vCPUs (Intel Xeon).", "search for sites, and vibrations, with the learned potential PET-OMat (108 atoms): 91 s on 16 vCPUs (AMD EPYC).", "r²SCAN relaxation, 4 runs (24 to 108 atoms): 36 to 179 s each on 16 vCPUs (AMD EPYC).", "r²SCAN relaxation, 4 runs (24 atoms): 57 to 530 s each on 60 vCPUs (AMD EPYC).", "search for states of lower symmetry with the learned potential PET-OMat (24 atoms): 30 s on 16 vCPUs (AMD EPYC)."]}